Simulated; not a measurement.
{"formula": "SrSn(PO4)2", "space_group": "C2/c", "property": "point defect", "of": {"defect": "La on Sr's site"}, "method": {"name": "HSE06 supercell at one k-point, with the atoms held where r²SCAN left them after a search in PBEsol, and corrected for its size", "program": "VASP 6.6.1, with our DFT code for the band gap and the permittivities, and pydefect 0.10.1 for the correction"}, "notes": ["Charges from +1 to −1 were calculated, in a supercell of 96 atoms whose images lie 9.7 Å apart. There, at one mean-value k-point, away from Γ, VASP relaxed eleven defect structures with PBEsol, and then, with r²SCAN, the best at each charge that the defect held. A relaxation stops, often at its first step in the second functional, once it is predicted to gain under 4 meV more in the first or 8 meV in the second, and that gain is counted. One that runs out of steps may have up to 50 meV left. The size correction (after Kumagai and Oba) uses a static permittivity of 6.5 to 9.5 by axis.", "Where La has a partly filled d or f shell, its levels are less sure, since its structures and spins come from semilocal functionals, and a hybrid too can misplace such a shell.", "This La has its usual valence at a charge of +1, so at −1 the last electrons may be trapped on the host's atoms beside it. Only the nearest neighbours are listed, so longer bonds may be left out.", "The remaining notes are on the crystal's structure and ground state.", "The gap in r²SCAN is typically 20 to 30% too narrow, by our tests."], "caution": "Some of these results are doubtful; see the notes after them.", "structure": {"cell": {"a": 16.746, "b": 5.24, "c": 8.133, "beta": 115.98}, "sites": [["Sr", "4e", 0, 0.6796, 0.25], ["Sn", "4c", 0.25, 0.25, 0], ["P", "8f", 0.1416, 0.2383, 0.258], ["O", "8f", 0.0513, 0.2801, 0.1012], ["O", "8f", 0.1416, 0.0197, 0.8544], ["O", "8f", 0.1584, 0.459, 0.3983], ["O", "8f", 0.2209, 0.2297, 0.2127]], "relaxed_in": "r²SCAN", "starting_structure": "a measured one from the Crystallography Open Database"}, "values": {"host_band_gap_eV": 5.83, "stable_charges": null, "transition_levels": [{"charges": "+1/-1", "above_valence_band_eV": null, "below_conduction_band_eV": null}]}, "ground_state": {"method": "r²SCAN", "program": "our DFT code", "energy_above_hull_meV_per_atom": 0, "magnetic_order": "none"}, "notes_on_the_results": {"notes": ["VASP then ran HSE06 on three of the defect's structures and on the perfect cell, with the atoms held. Those are the states that were stable in r²SCAN or might become so, with any other spin that lay lowest in PBEsol but that neither of the two could hold, and the hybrid hasn't tested any other charge. The valence-band top is the perfect cell's highest level, moved by r²SCAN's step from its k-point to the true top, and the gap of 5.8 eV is HSE06's by our DFT code. These values leave out spin–orbit coupling, which hardly changes the ground state's gap.", "The study in r²SCAN has these doubts. At a charge of −1, but for the move of the conduction-band bottom to HSE06's, electrons are bound hardly more deeply than in the perfect crystal, if at all, and may lie on the host. So that charge isn't counted. Whether a charge more negative than +1 is stable isn't known, since that turns on an energy that this method can't give. The hybrid ran only on its structures, so a level beside a charge of −1 isn't settled here either.", "As the Fermi level rises through the gap, the defect's charge seems to go from +1 to −1. (+1/−1) isn't settled, and came out 4.61 eV above the valence-band top and 1.22 eV below the conduction-band bottom. It takes more than one electron at once (negative U), and there the charge 0 lies 0.53 eV higher.", "Counting from the valence-band top, the study from r²SCAN's energies, in the same gap, has (+1/0) at 4.32 eV; (0/−1) unsettled at 4.93 eV. That study's energy at a charge of 0 isn't plain r²SCAN's, whose self-interaction tends to spread a carrier. The trapped electron's energy is taken from its orbital, as calculated in the same structure without that carrier. Not all of that study's levels are settled.", "At a charge of +1, it has 8 O at 2.50 to 2.63 Å, where Sr had 8 O at 2.61 to 2.74 Å. At a charge of −1, it has 8 O at 2.28 to 2.80 Å, where Sr had 8 O at 2.61 to 2.74 Å, and 3 O atoms have moved 0.7 to 0.8 Å off their sites.", "With self-interaction taken out, the study in r²SCAN traps an electron 1.51 eV from the conduction-band bottom, at a charge of 0. Methods can differ by half an eV or more on such a carrier, even on one structure.", "HSE06 often makes so wide a gap too narrow, by a few tenths of an eV or, in the widest, by over 2 eV, so levels may lie further from one edge or both than is given, and one just inside the true gap may be missed."], "on_the_method": {"known_error": "Twenty donors' levels were 0.13 eV from measured ones on average, but the eight deeper than 0.1 eV were 0.3 off and the worst 1.2."}}, "run_times": {"this_property": ["Our DFT code, r²SCAN single point (24 atoms, 36 k-points): 17 s on 4 vCPUs (AMD EPYC).", "Our DFT code, HSE06 single point (24 atoms, 16 k-points): 40 s on 16 vCPUs (AMD EPYC).", "Our DFT code, r²SCAN single point with band energies (24 atoms, 72 k-points, bands at 4 k-points): 8 s on 16 vCPUs (AMD EPYC).", "Our DFT code, r²SCAN DFPT Γ-point phonons, permittivity and Born charges with their ground state (24 atoms, 36 k-points, further k-points of its own for the field's response): 44 s on 16 vCPUs (AMD EPYC).", "pydefect, finite-size charge corrections, 16 runs: 2 to 7 s each on 4 vCPUs, summing to 57 s.", "Its runs, timed or not, include those on the perfect crystal, and the semilocal search for the defect's structures."]}}